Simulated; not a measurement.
{"formula": "Mg4AgIn5", "space_group": "P4/mmm", "property": "optical response and colour of a metal", "method": {"name": "r²SCAN", "program": "dft", "known_error": "In our tests on 21 metals, its reflectance near 633 nm missed the measured one by 4 percentage points in the median, but by 19 to 28 in copper, TiN and AuAl₂, and in an earlier test by 38 in VN."}, "notes": ["The spectrum is that of independent particles, without local fields or spin–orbit coupling. The free electrons' damping isn't calculated, but taken as 0.1 eV. The transitions between bands are smeared by 0.1 eV, and their lifetimes, which would smooth peaks and dips, are left out.", "A reflectance is a flat surface's at normal incidence, and the colour is that of its mirror reflection in daylight. They and ε are means over polarisations. The film is free-standing and has that mean ε, and the sunlight is AM1.5G. The sphere is far smaller than the wavelength, and a value for a range is a mean over photon energy. The dip is the lowest clear local minimum from 390 to 750 nm, and its place is only rough.", "The lowest plasmon is taken as the first energy at which ε₁ rises through zero with an ε₂ under 2, or under 5 if that zero is sharp. The strongest peak of energy loss can lie far higher. Over 8 eV ε₁ often grazes zero, so the plasmon can be many eV wide, and another zero could have counted. Its energy hasn't been tested against measurement."], "caution": "The crystal's structure or ground state is in some doubt; see the notes after the results.", "values": {"unscreened_plasma_energy_of_free_electrons_eV": 8.02, "least_unscreened_plasma_energy_over_polarisations_eV": 6.72, "polarisation_of_plasmon_and_onset": "across c", "lowest_plasmon_eV": 11.32, "interband_onset_eV": null, "reflectance_percent": {"450 nm": 82, "550 nm": 85, "633 nm": 81, "650 nm": 80}, "permittivity_at_633_nm": {"ε1": -28, "ε2": 31}, "dip_in_reflectance": {"wavelength_nm": 480, "reflectance_percent": 81}, "interband_ε2": {"0.5 eV": 97, "0.75 eV": 40, "1 eV": 21, "1.25 eV": 29, "1.5 eV": 25, "2 eV": 29, "3 eV": 6.5, "5 eV": 1.4}, "plasmonic_quality_−ε1/ε2_at_633_nm": 0.88, "colour_CIELAB": {"L*": 93, "a*": -1, "b*": 1, "C*": 2}, "sunlight_absorbed_by_an_opaque_piece_percent": 16, "daylight_through_a_10_nm_film_percent": 14, "width_of_hyperbolic_range_eV": 0.0, "absorption_of_a_small_sphere_in_water_um2_per_um3": {"400 to 700 nm": 5.9, "700 to 1350 nm": 2.7}, "mean_interband_ε2_from_800_to_2500_nm": 36}, "structure": {"cell": {"a": 3.192, "c": 21.721}, "sites": [["Mg", "2g", 0, 0, 0.1947], ["Mg", "2g", 0, 0, 0.3984], ["Ag", "1a", 0, 0, 0], ["In", "1d", 0.5, 0.5, 0.5], ["In", "2h", 0.5, 0.5, 0.0928], ["In", "2h", 0.5, 0.5, 0.2967]], "relaxed_in": "r²SCAN", "starting_structure": "a calculated one from the Alexandria database"}, "ground_state": {"method": "r²SCAN", "program": "dft", "energy_above_hull_meV_per_atom": 24, "magnetic_order": "none"}, "notes_on_the_results": {"notes": ["The free electrons' plasma energy is 8.02 eV (8.6 across c and 6.7 along c). The plasmon is given for light polarised across c, where the crystal conducts best. With the transitions between bands, the lowest plasmon lies at 11.32 eV, where that polarisation's ε₁ rises through zero and ε₂, with the free electrons' part, is 0.26.", "Up to 8 eV, the mean ε₂ of the transitions between bands has a local peak of 31 at 1.8 eV. For light polarised across c, the ε₂ of the transitions between bands is already over 1 at 0.3 eV, the lowest energy that is looked at, so no onset is given. A clear window, in which it stays under 1 just above the plasmon, is looked for only where the plasmon lies under 5 eV.", "At 633 nm, by axis, ε is −37 + 20i across c and −9.0 + 55i along c. Depending on the polarisation, it reflects 86% across c and 71% along c, a contrast of 16 points by the unrounded values.", "Between 0.5 and 5 eV, a small sphere of it in water absorbs with its most prominent peak at 1.60 eV, where its cross-section for each volume is 8.7 μm² per μm³ and ε is −3.9 + 8.3i for the polarisation that absorbs most. By 5 eV that cross-section has risen further, to 140. The sphere's plasmon needs ε₁ near −3.5 and a small ε₂.", "From 1.63 eV to 1.91 eV, ε₁ is negative for one polarisation and positive for another. But to count as hyperbolic it has to be larger in size than ε₂ in both, and no such range is 0.05 eV wide. Within that stretch it comes nearest at 1.72 eV, where ε is −40 + 36i across c and 11 + 19i along c.", "The remaining notes are on the crystal's structure and ground state.", "The crystal's relaxation moved far from the starting structure."]}, "run_times": {"this_property": ["r²SCAN single point with independent-particle optics (10 atoms, 256 k-points, 64-point k-mesh for the optics, 128 bands, k·p interpolation between the k-points): 96 s on 4 vCPUs (AMD EPYC)."]}}